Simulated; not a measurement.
{"formula": "K2PaSe3", "space_group": "C2/m", "property": "band gap", "method": {"name": "HSE06, without phonons or spin–orbit coupling", "program": "dft", "known_error": "We have no test on such magnets, and in our tests on four magnetic dioxides of actinides HSE06 missed the measured gap by 0.3 eV on average."}, "notes": ["Spin–orbit coupling, which is left out, splits a partly filled f shell, and may change this gap markedly.", "Coordinates of k are in the reciprocal axes of the conventional cell.", "The remaining notes are on the crystal's structure and ground state.", "Few compounds of Pa have been made, so a missing competing phase is likelier than usual.", "A partly filled 5f shell has several states in r²SCAN, and a calculation can end in one that is up to 0.1 eV per atom above the lowest, with another gap and another ranking of the magnetic orders.", "r²SCAN puts the filled 5f levels of protactinium too high and the empty ones too low, so the real gap may be much wider than r²SCAN's.", "r²SCAN+rVV10 can choose the wrong magnetic order, or give one to a crystal that really has none."], "caution": "The crystal's structure or ground state is in some doubt; see the notes after the results.", "structure": {"cell": {"a": 7.573, "b": 13.102, "c": 7.931, "beta": 108.7}, "sites": [["K", "2a", 0, 0, 0], ["K", "2d", 0, 0.5, 0.5], ["K", "4g", 0, 0.3448, 0], ["Pa", "4h", 0, 0.1679, 0.5], ["Se", "4i", 0.2048, 0, 0.7111], ["Se", "8j", 0.2434, 0.1839, 0.2851]], "relaxed_in": "r²SCAN+rVV10", "starting_structure": "a calculated one from the Alexandria database"}, "values": {"band_gap_eV": 2.52, "gap_type": "direct", "valence_top_at": "zone-boundary point k = (0, 1, 0)", "conduction_bottom_at": "zone-boundary point k = (0, 1, 0)", "least_direct_gap_eV": 2.52, "band_gap_with_spin_orbit_eV": null}, "ground_state": {"method": "r²SCAN+rVV10", "program": "dft", "energy_above_hull_meV_per_atom": 0, "band_gap_eV": 0.93, "band_gap_with_spin_orbit_eV": 0.72, "magnetic_order": "antiferromagnetic"}, "notes_on_the_results": {"notes": ["HSE06 with spin–orbit coupling isn't set up here for magnets. The change that the coupling makes in r²SCAN+rVV10 would leave a gap of 2.30 eV, but what it does to this partly filled shell there needn't hold in HSE06.", "The remaining notes are on the crystal's structure and ground state.", "The ground state's moments on protactinium are the spins alone, without the orbital moments that spin–orbit coupling brings. The real moments on protactinium, and their order, may be quite different, or they may vanish."]}, "run_times": {"this_property": ["HSE06 single point with band energies, 2 runs (12 atoms, 3×3×3 k-mesh, bands at 5 k-points, spin-polarised): 5.8 to 14 min each on 16 vCPUs (Intel Xeon).", "PBEsol+U single point, 3 runs (12 atoms, 8 k-points, spin-polarised): 21 s to 2.6 min each on 4 vCPUs (Intel Xeon), summing to 4.5 min.", "PBEsol+U search for the lowest filling of the orbitals (12 atoms, 8 k-points, spin-polarised, light settings): 5.9 min on 4 vCPUs (Intel Xeon).", "Together these used 6.0 vCPU-hours."]}}